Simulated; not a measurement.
{"formula": "CeBiNpN2", "space_group": "I4mm", "property": "magnetic ground state among collinear orders", "method": {"name": "r²SCAN", "program": "dft", "known_error": "On compounds of Ce, Yb and the actinides in our tests, it told rightly whether a magnet has a net moment or is an antiferromagnet in 29 of 41, and gave moments to 30 of 43 that have no magnetic order."}, "notes": ["The moments are spins alone, and a site's is that within a sphere whose radius is about 0.4 of its atom's shortest bond.", "The values with spin–orbit coupling rest on a further run, with no atom moved and the spins started along c. All the others leave it out. A small change in an actinide's spin doesn't show that the coupling matters little.", "The polarisation is averaged over about 0.1 eV.", "r²SCAN leaves the 4f electron of trivalent Ce at the Fermi level, which can make an insulator a metal. A partly filled 4f shell has several states in r²SCAN, and a calculation can end in one that is up to 0.1 eV per atom above the lowest.", "A partly filled 5f shell has several states in r²SCAN, and a calculation can end in one that is up to 0.1 eV per atom above the lowest, with another gap and another ranking of the magnetic orders. In our tests, r²SCAN's volumes for metals with moments on uranium, plutonium or americium ran from 6% too small to 15% too large.", "The moments on neptunium are the spins alone, without the orbital moment, which opposes the spin and is usually as large or larger. The real moments on neptunium, and their order, may be quite different, and in many such metals they vanish.", "DFT can miss strong correlation in the 5f bands of neptunium, so the real states at the Fermi level may be quite different.", "r²SCAN can give a metal moments that are too large, or that the real one lacks, and can choose the wrong order."], "caution": "Some of these results are doubtful; see the notes after them.", "structure": {"cell": {"a": 3.939, "c": 13.669}, "sites": [["Ce", "2a", 0, 0, 0], ["Bi", "2a", 0, 0, 0.3309], ["Np", "2a", 0, 0, 0.6617], ["N", "4b", 0, 0.5, 0.0862]], "relaxed_in": "r²SCAN", "starting_structure": "a calculated one from the Alexandria database"}, "values": {"magnetic_order": "ferromagnetic", "kind_of_order_is_decided_in_this_method": true, "net_moment_μB_per_formula_unit": 2.95, "magnetisation_T": 0.32, "site_moments_μB": {"Ce": 0.25, "Bi": -0.07, "Np": 2.46, "N": -0.12}, "spin_polarisation_at_fermi_level_percent": 53, "with_spin_orbit": {"sizes_of_spin_moments_μB": {"Ce": 0.25, "Np": 2.28}, "net_spin_moment_μB_per_formula_unit": 2.76}, "without_it_on_the_same_k_points": {"sizes_of_spin_moments_μB": {"Ce": 0.23, "Np": 2.45}, "net_spin_moment_μB_per_formula_unit": 2.84}, "list_of_orders_from_another_structure_or_filling": [{"order": "parallel spins", "energy_meV_per_magnetic_atom": 0}, {"order": "spins opposed in half of the Np–Np pairs at 3.94 Å and half at 7.38 Å", "energy_meV_per_magnetic_atom": 22}, {"order": "spins opposed in none of the Np–Np pairs at 3.94 Å and all at 7.38 Å", "energy_meV_per_magnetic_atom": 28}, {"order": "spins opposed in all of the Np–Np pairs at 3.94 Å and half at 7.38 Å", "energy_meV_per_magnetic_atom": 80}]}, "ground_state": {"method": "r²SCAN", "program": "dft", "energy_above_hull_meV_per_atom": 8}, "notes_on_the_results": {"notes": ["By their coarse meshes of k-points, the list's energies can be several meV off.", "The runs in the list of orders had another structure, spin state or filling of the orbitals than the ground state, so their energies don't measure the coupling of its spins.", "This is the lowest state found from 13 collinear starts. The list's distances and energies, per Np, are from rougher runs with fewer k-points, on one structure close to the final one. With the two compared states relaxed and with the full k-points, the best other state lies 12.4 meV per Np higher.", "Parallel spins gain 50 meV per Np on leaving the crystal's symmetry, under which the electrons share a degenerate level's orbitals equally. That comes from filling some of those orbitals rather than others, together with the distortion, and mostly from the filling if the atoms hardly move.", "Spin–orbit coupling, which the search of orders leaves out, splits an f shell's levels by itself, so the real crystal may gain nothing by distorting."]}}